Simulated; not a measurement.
{"material": "amorphous SiO₂/largely crystalline HfO₂ with an oxide layer of 75% Ti and 25% Tb", "family": "dipole layers between amorphous silica and largely crystalline hafnia", "design": {"dopant": "Tb", "codopant": "Ti", "share": 75}, "added_cations_1e14_per_cm2": {"Tb": 1.81, "Ti": 5.44}, "method": "Learned potentials made this structure. NEP89 quenched the two films, and PET-MAD relaxed them, and then, with every mass set to 25 u, melted the middle of the stack at 5000 K, held it at 3200 K for 4.5 ps, cooled it to 1400 K in 9 ps and then to 100 K, and relaxed it. r²SCAN in our DFT code at 500 eV (PAW, Γ point, dipole correction) then relaxed it for up to 12 steps, towards 0.12 eV/Å. Atoms tagged 0 stayed where the potentials put them, and those tagged 2 moved as one body. The undoped stacks' and crystalline oxides' values were calculated beforehand in our DFT code, with the same PAW files. A threshold shift is the vacuum step of a blank, which is the same stack with a layer of HfO₂, less this stack's. The learned potential is poor for open 4f shells, so it melted Y in place of Tb, and only the DFT relaxation tells the two apart. There Tb is trivalent, with its 4f electrons held in the core, so their levels are left out of the gap.", "check_against_measurements": "This method missed its check: for six elements, differences between mean shifts were 0.32 V off, where 0.25 was allowed and predicting no change gives 0.44. That supports a large change's direction, and not its size. The other quantities are unchecked. No measured shift was compared for Tb. Measured with Ti alone, in other stacks: about +0.25 V for 1 nm of its oxide (Maeng et al., Applied Physics Letters 96, 082905, 2010).", "limits": "There is no silicon channel, gate metal or fixed charge, and the layer was put at the interface by hand. The potentials have no explicit long-range electrostatics. PET-MAD's energies favour large dipoles more than r²SCAN's do, so it probably exaggerates differences between layers. The slab's free faces can set its gap. The melt's height is fixed by an assumed volume for each oxide, which the added thickness mostly repeats.", "note": "This is one small glass. Its step scatters from glass to glass by 0.6 to 1.2 V, depending on the layer, so only the mean of many is a prediction. A state's shares are as our DFT code divides it among the atoms, and another division would give other shares.", "caution": "Some of these results are doubtful; see the notes after them.", "zero_of_the_shifts": "The blank only adds HfO₂ to HfO₂, which should shift nothing, yet its vacuum step lies 0.26 ± 0.05 V from that of the stack with no layer, for an unknown cause. So the zero of these shifts is unsure by about that much, and those from the blank were mostly more negative than the measured ones. This layer's mean shift is negative from the blank and positive from the stack with no layer, so the calculation doesn't show which way it moves a threshold.", "threshold_shift_of_all_cells_V": {"mean": -0.127, "standard_error": 0.06, "cells": 128, "mean_from_the_stack_with_no_layer": 0.138}, "r2SCAN": {"vacuum_step_hafnia_less_silica_eV": -1.741, "slab_gap_eV": 3.191, "highest_filled_state_shares": {"Si": 0.0, "O": 0.94, "Hf": 0.02, "Ti": 0.04, "Tb": 0.01}, "lowest_empty_state_shares": {"Si": 0.02, "O": 0.22, "Hf": 0.0, "Ti": 0.76, "Tb": 0.0}, "threshold_shift_V": 0.047, "largest_force_left_eV_per_angstrom": 0.118, "dopants": {"Tb": {"effective_coordination_number": 5.05, "oxygen_bond_angstrom": 2.3, "share_of_its_oxygens_on_Si": 0.54, "share_of_its_oxygens_on_Hf": 0.62}, "Ti": {"effective_coordination_number": 4.13, "oxygen_bond_angstrom": 1.856, "share_of_its_oxygens_on_Si": 0.6, "share_of_its_oxygens_on_Hf": 0.36}}, "Si_O_Si_bridges": 37, "oxygens_on_one_Si": 22, "O_O_bonds": 0}, "structure_from_the_learned_potentials": {"cell_angstrom": [10.5, 10.5, 29.0], "elements": "Si O O O O O Si O O O O O Si Si O Si O O O Si O O O Si O Si Si Si O O Si Si O Si Si Si O O O Si Si O Si O O Si O O O O O Si O Si O O O O Si O Si O Si O O O O O O O O O O O O O O O Hf Hf O O O O O Hf Hf Hf Hf O O O O O O O Hf O Hf Hf O Hf O Hf Hf O O O O O Hf O O O O O O Hf O O O Hf O O Hf Hf O Hf O O Hf O Hf Hf O Hf O O O O O O Hf Hf O Ti O Ti O O O Ti Tb Ti O Ti O O O O Tb O O Ti O O O", "tags": "11011111001111111000010010000111011000100000100000101010101000101110011111122212122121211121221121222221222111211212211212111112221221221112221111111111111111111111111", "positions_angstrom": [[9.436, 2.03, 11.585], [8.748, 7.224, 18.159], [5.498, 1.942, 7.807], [3.498, 6.998, 18.03], [8.094, 1.11, 11.653], [3.734, 7.271, 10.366], [2.49, 6.601, 9.521], [8.783, 5.101, 13.742], [8.62, 5.064, 6.708], [3.021, 6.167, 8.014], [1.384, 0.022, 14.17], [6.14, 4.472, 13.989], [4.268, 8.518, 11.27], [7.74, 10.492, 15.331], [3.433, 4.039, 12.403], [9.818, 4.925, 12.52], [7.013, 6.193, 12.125], [2.45, 4.68, 5.805], [6.457, 4.384, 8.036], [3.416, 8.642, 6.268], [3.221, 0.674, 7.447], [7.989, 6.098, 9.372], [1.993, 8.897, 7.064], [6.089, 3.212, 6.985], [10.41, 3.245, 15.437], [8.752, 9.887, 7.33], [2.376, 6.126, 6.499], [6.188, 8.374, 7.819], [5.011, 3.895, 5.982], [9.321, 0.22, 15.15], [2.222, 5.084, 12.149], [3.841, 0.714, 11.115], [9.232, 0.253, 6.03], [9.918, 8.081, 12.324], [9.872, 3.346, 16.902], [0.744, 7.982, 7.591], [3.233, 3.182, 7.8], [9.786, 8.64, 7.502], [1.187, 7.547, 9.134], [7.53, 5.58, 7.823], [8.826, 3.444, 6.609], [0.48, 1.343, 7.648], [0.002, 1.269, 6.088], [3.533, 9.895, 5.238], [2.033, 5.411, 10.548], [3.462, 3.5, 6.201], [7.404, 2.807, 6.137], [4.726, 8.61, 7.202], [8.807, 0.345, 8.649], [3.287, 2.171, 5.294], [8.532, 8.519, 11.529], [3.953, 1.818, 8.349], [0.046, 1.433, 12.642], [2.821, 0.724, 5.841], [3.815, 1.807, 9.932], [9.991, 2.781, 5.681], [4.334, 2.0, 14.469], [9.069, 2.975, 8.151], [7.222, 5.628, 13.668], [6.768, 6.92, 7.401], [9.789, 1.638, 8.708], [0.836, 6.633, 6.661], [1.103, 0.158, 12.567], [7.237, 9.408, 7.156], [3.53, 8.731, 12.702], [10.269, 1.826, 10.202], [8.227, 3.259, 17.233], [3.229, 7.18, 5.587], [1.272, 0.677, 5.327], [0.851, 4.364, 12.769], [9.189, 3.636, 11.706], [6.374, 8.328, 9.413], [1.169, 7.263, 18.597], [8.802, 2.07, 20.015], [0.932, 1.975, 20.138], [9.978, 5.362, 23.713], [1.921, 5.368, 23.752], [7.489, 3.62, 21.944], [4.622, 0.993, 16.2], [0.773, 0.112, 23.333], [2.144, 8.347, 15.589], [10.015, 3.612, 21.755], [1.922, 8.862, 23.752], [6.247, 8.721, 19.866], [4.722, 5.374, 23.694], [10.055, 0.39, 19.664], [3.353, 8.867, 22.217], [10.284, 3.578, 19.696], [2.17, 1.602, 18.42], [3.669, 8.79, 20.046], [4.724, 1.873, 23.695], [1.254, 10.268, 18.839], [10.015, 7.114, 21.756], [4.764, 7.119, 21.735], [3.578, 1.706, 19.98], [8.617, 0.213, 18.233], [8.606, 5.37, 22.24], [7.552, 9.124, 16.233], [8.605, 1.87, 22.24], [0.773, 7.115, 23.334], [7.491, 7.122, 21.944], [6.014, 0.122, 23.327], [4.723, 8.871, 23.691], [2.137, 8.748, 17.624], [0.774, 3.614, 23.334], [2.235, 0.114, 21.934], [4.763, 3.617, 21.739], [3.086, 4.228, 15.038], [8.806, 5.275, 20.036], [0.949, 5.273, 20.02], [6.015, 3.621, 23.327], [5.239, 2.567, 17.592], [6.109, 1.924, 19.837], [7.163, 5.372, 23.757], [6.168, 7.341, 17.679], [2.237, 3.617, 21.937], [9.978, 8.87, 23.712], [7.635, 8.922, 18.377], [6.096, 10.445, 18.057], [1.925, 1.863, 23.752], [4.798, 9.608, 15.584], [6.015, 7.122, 23.324], [3.62, 5.496, 20.116], [9.156, 8.9, 20.038], [4.944, 7.121, 19.495], [5.866, 7.935, 15.769], [3.849, 9.79, 10.354], [3.354, 1.866, 22.22], [7.166, 1.873, 23.762], [7.487, 0.123, 21.945], [4.763, 3.452, 19.434], [7.163, 8.873, 23.758], [3.353, 5.369, 22.22], [4.845, 10.454, 19.632], [2.234, 7.117, 21.933], [8.605, 8.872, 22.238], [0.234, 9.112, 16.888], [0.106, 2.252, 17.907], [3.557, 10.462, 17.951], [4.762, 0.12, 21.739], [9.983, 1.864, 23.708], [10.013, 0.11, 21.753], [10.037, 6.93, 19.661], [7.178, 1.702, 18.135], [0.528, 9.278, 11.892], [2.338, 5.573, 18.802], [5.87, 8.618, 11.707], [3.063, 7.663, 14.122], [9.967, 8.192, 13.945], [5.928, 5.127, 19.176], [10.039, 6.468, 11.904], [4.408, 3.786, 14.01], [7.689, 5.4, 17.927], [7.34, 7.286, 10.681], [2.564, 1.641, 16.43], [0.164, 9.415, 15.168], [5.258, 0.782, 11.93], [7.089, 10.13, 13.856], [7.165, 6.733, 14.852], [10.121, 4.704, 17.8], [1.719, 2.522, 14.613], [2.765, 3.778, 18.447], [2.292, 6.428, 13.043], [6.806, 10.317, 12.12], [6.861, 1.189, 15.986], [4.478, 6.88, 14.78], [2.453, 0.843, 11.959]]}, "structure_after_r2SCAN": {"cell_angstrom": [10.5, 10.5, 29.0], "elements": "Si O O O O O Si O O O O O Si Si O Si O O O Si O O O Si O Si Si Si O O Si Si O Si Si Si O O O Si Si O Si O O Si O O O O O Si O Si O O O O Si O Si O Si O O O O O O O O O O O O O O O Hf Hf O O O O O Hf Hf Hf Hf O O O O O O O Hf O Hf Hf O Hf O Hf Hf O O O O O Hf O O O O O O Hf O O O Hf O O Hf Hf O Hf O O Hf O Hf Hf O Hf O O O O O O Hf Hf O Ti O Ti O O O Ti Tb Ti O Ti O O O O Tb O O Ti O O O", "tags": "11011111001111111000010010000111011000100000100000101010101000101110011111122212122121211121221121222221222111211212211212111112221221221112221111111111111111111111111", "positions_angstrom": [[9.359, 1.925, 11.552], [8.379, 7.01, 17.86], [5.498, 1.942, 7.807], [3.183, 6.74, 17.745], [8.049, 0.962, 11.562], [3.676, 7.131, 10.356], [2.42, 6.538, 9.49], [8.728, 4.998, 13.722], [8.62, 5.064, 6.708], [3.021, 6.167, 8.014], [1.284, -0.183, 14.045], [6.087, 4.17, 13.836], [4.154, 8.418, 11.209], [7.608, 10.345, 15.14], [3.306, 3.944, 12.251], [9.695, 4.816, 12.446], [6.929, 6.136, 12.232], [2.45, 4.68, 5.805], [6.457, 4.384, 8.036], [3.416, 8.642, 6.268], [3.221, 0.674, 7.447], [7.923, 6.057, 9.403], [1.993, 8.897, 7.064], [6.089, 3.212, 6.985], [10.238, 3.104, 15.151], [8.752, 9.887, 7.33], [2.376, 6.126, 6.499], [6.188, 8.374, 7.819], [5.011, 3.895, 5.982], [9.186, 0.083, 14.98], [2.092, 4.989, 12.029], [3.766, 0.584, 11.035], [9.232, 0.253, 6.03], [9.777, 7.958, 12.218], [9.649, 3.21, 16.597], [0.744, 7.982, 7.591], [3.233, 3.182, 7.8], [9.786, 8.64, 7.502], [1.156, 7.532, 9.132], [7.53, 5.58, 7.823], [8.826, 3.444, 6.609], [0.48, 1.343, 7.648], [0.002, 1.269, 6.088], [3.533, 9.895, 5.238], [1.901, 5.316, 10.435], [3.462, 3.5, 6.201], [7.404, 2.807, 6.137], [4.726, 8.61, 7.202], [8.807, 0.345, 8.649], [3.287, 2.171, 5.294], [8.38, 8.439, 11.462], [3.953, 1.818, 8.349], [-0.026, 1.306, 12.592], [2.821, 0.724, 5.841], [3.785, 1.745, 9.924], [9.991, 2.781, 5.681], [4.111, 1.825, 14.218], [9.069, 2.975, 8.151], [7.132, 5.387, 13.681], [6.768, 6.92, 7.401], [9.789, 1.638, 8.708], [0.836, 6.633, 6.661], [1.006, -0.001, 12.459], [7.237, 9.408, 7.156], [3.322, 8.683, 12.576], [10.263, 1.816, 10.202], [8.007, 3.099, 16.939], [3.229, 7.18, 5.587], [1.272, 0.677, 5.327], [0.733, 4.25, 12.637], [9.02, 3.512, 11.696], [6.368, 8.354, 9.416], [0.872, 7.051, 18.398], [8.463, 1.852, 19.681], [0.59, 1.794, 19.847], [9.63, 5.147, 23.395], [1.573, 5.153, 23.434], [7.141, 3.404, 21.626], [4.387, 0.829, 15.965], [0.425, -0.103, 23.015], [1.958, 8.161, 15.474], [9.668, 3.396, 21.438], [1.574, 8.646, 23.435], [5.912, 8.542, 19.608], [4.375, 5.159, 23.376], [9.78, 0.186, 19.37], [3.006, 8.651, 21.9], [9.912, 3.4, 19.381], [1.879, 1.438, 18.155], [3.306, 8.582, 19.663], [4.376, 1.658, 23.378], [1.019, 10.094, 18.637], [9.667, 6.898, 21.438], [4.416, 6.903, 21.418], [3.274, 1.526, 19.688], [8.358, 0.015, 17.935], [8.258, 5.154, 21.922], [7.384, 8.942, 15.979], [8.258, 1.654, 21.922], [0.426, 6.899, 23.017], [7.143, 6.906, 21.627], [5.666, -0.093, 23.01], [4.375, 8.656, 23.374], [1.919, 8.536, 17.513], [0.427, 3.398, 23.017], [1.887, -0.101, 21.617], [4.415, 3.402, 21.422], [3.01, 4.103, 14.876], [8.497, 5.036, 19.751], [0.644, 5.027, 19.747], [5.668, 3.405, 23.01], [5.022, 2.406, 17.303], [5.797, 1.742, 19.566], [6.815, 5.156, 23.439], [5.784, 7.294, 17.376], [1.89, 3.402, 21.62], [9.63, 8.655, 23.394], [7.339, 8.746, 18.137], [5.851, 10.298, 17.791], [1.577, 1.648, 23.434], [4.557, 9.44, 15.317], [5.668, 6.906, 23.007], [3.329, 5.271, 19.812], [8.83, 8.678, 19.732], [4.637, 6.905, 19.185], [5.694, 7.839, 15.48], [3.78, 9.674, 10.244], [3.007, 1.651, 21.903], [6.818, 1.658, 23.444], [7.14, -0.092, 21.628], [4.478, 3.289, 19.122], [6.815, 8.658, 23.44], [3.006, 5.154, 21.902], [4.561, 10.274, 19.331], [1.887, 6.901, 21.615], [8.258, 8.657, 21.921], [0.014, 8.915, 16.741], [-0.154, 2.099, 17.606], [3.31, 10.298, 17.662], [4.414, -0.096, 21.421], [9.635, 1.648, 23.391], [9.666, -0.105, 21.435], [9.679, 6.671, 19.342], [6.958, 1.548, 17.907], [0.38, 9.148, 11.771], [2.006, 5.349, 18.516], [5.727, 8.427, 11.688], [2.905, 7.581, 13.983], [9.783, 8.031, 13.832], [5.624, 4.975, 18.751], [9.886, 6.348, 11.792], [4.292, 3.616, 13.831], [7.279, 5.283, 17.268], [7.19, 7.182, 10.694], [2.353, 1.5, 16.186], [0.012, 9.253, 15.038], [5.202, 0.611, 11.821], [6.983, 9.904, 13.673], [6.988, 6.23, 15.094], [9.9, 4.574, 17.488], [1.586, 2.393, 14.354], [2.504, 3.571, 18.151], [2.119, 6.34, 12.912], [6.758, 10.155, 11.948], [6.674, 1.012, 15.748], [4.396, 6.756, 14.42], [2.35, 0.7, 11.845]]}, "notes_on_the_results": {"known_limit": "Where our DFT code holds a lanthanide's 4f shell in the core, it uses pslibrary's PAW files with an added f projector. That projector was set by agreement with VASP, so a repeat in VASP isn't wholly independent. "}, "run_times": ["melt and quench of 2 cells with the learned potential PET-MAD, 64 runs (167 atoms): 2,082 to 5,155 s each on 4 vCPUs (AMD EPYC, Intel Xeon).", "r²SCAN relaxation in our DFT code, 128 runs (167 atoms): 120 to 1,335 s each on 16 vCPUs (AMD EPYC, Intel Xeon).", "HSE06 single point in our DFT code, 4 runs (167 atoms): 457 to 1,070 s each on 16 vCPUs (AMD EPYC, Intel Xeon)."]}